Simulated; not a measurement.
{"formula": "HfTi2AlN", "space_group": "P4/mmm", "property": "Bader charges", "method": {"name": "r²SCAN, with Bader's analysis of the density", "program": "our DFT code", "known_error": "In our tests on over 100 crystals, our DFT code's and VASP's mean charges of an element differed by 0.01 e in the median, and by about 0.3 e at most, in perchlorates, where our DFT code's match a calculation with all the electrons."}, "notes": ["A Bader charge is not an oxidation state: in a salt it's usually smaller, and in an alloy it also counts how the atoms share the space.", "Our own script averages the atoms' charges, and gives any maximum of the density on a bond between two like atoms of a non-metal or metalloid to those atoms.", "Electrons between the atoms, as in an electride, count as an atom's unless the density has a maximum there.", "The values leave out spin–orbit coupling."], "caution": "The crystal's structure or ground state is in some doubt; see the notes after the results.", "structure": {"cell": {"a": 4.08, "c": 4.482}, "sites": [["Hf", "1a", 0, 0, 0], ["Ti", "2e", 0, 0.5, 0.5], ["Al", "1c", 0.5, 0.5, 0], ["N", "1b", 0, 0, 0.5]], "relaxed_in": "r²SCAN", "starting_structure": "a calculated one from the Alexandria database"}, "values": {"mean_charges_e": {"Hf": 1.06, "Ti": 1.1, "Al": -1.19, "N": -2.07}, "mean_basin_volumes_Å3": {"Hf": 16.2, "Ti": 12.0, "Al": 22.8, "N": 11.6}}, "ground_state": {"method": "r²SCAN", "program": "our DFT code", "energy_above_hull_meV_per_atom": 77, "magnetic_order": "antiferromagnetic"}, "notes_on_the_results": {"notes": ["The remaining notes are on the crystal's structure and ground state.", "Only some starts reach its moments, and DFT often gives such a metal moments that the real one lacks, so this one's may not be real."]}, "run_times": {"this_property": ["Our DFT code, r²SCAN single point with Bader charges (10 atoms, 576 k-points, spin-polarised): 27 s on 16 vCPUs (AMD EPYC)."]}}